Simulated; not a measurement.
{"formula": "MnTe2", "space_group": "Pa-3", "property": "an error bar on a formation energy", "method": {"name": "BEEF-vdW's ensemble, starting from the crystal as relaxed in r²SCAN+rVV10", "program": "VASP 6.6.1", "settings": {"compare": "elements"}, "run_in": "BEEF-vdW", "as_run": ["Energies in BEEF-vdW, by VASP. Each spread is one standard deviation over its ensemble of functionals, with the structures and densities held.", "The crystal was relaxed again in BEEF-vdW, from its ground state's magnetic order, and its volume grew by 4.1%."], "by_quantity": ["formation energy: BEEF-vdW, with its ensemble's spread"], "in_general": "The crystal, its elements and competing phases are relaxed in BEEF-vdW, which has an ensemble of variants (Wellendorff et al., 2012). All variants are GGAs with the same dispersion, so their spread misses shared errors. Of our 124 nonmagnetic compounds, 65% had a measured enthalpy within one spread. BEEF-vdW's formation enthalpies averaged 0.18 eV per atom too shallow for insulators, 0.12 for carbides, nitrides and borides, and about right for intermetallics. VASP gives the energies, their parts, forces and stresses, and ASE makes the ensemble's members from the parts. Our own scripts step the structures to their minima, take differences between phases, and work out the members' spread and shares.", "caveats": ["The ground state's runs didn't search the filling of the open d or f shell, so a state of lower energy, perhaps with a gap, may have been missed."]}, "notes": ["Energies in BEEF-vdW, by VASP. Each spread is one standard deviation over its ensemble of functionals, with the structures and densities held.", "It wasn't set against any competing phase.", "All the ensemble's functionals are GGAs, so its spread leaves out what a U or exact exchange would do to d or f electrons with moments. Our 124 test compounds had no moments."], "values": {"formation_energy_in_BEEF-vdW_in_eV_per_atom": -0.197, "spread_of_the_formation_energy_over_BEEF-vdW's_ensemble_in_eV_per_atom": 0.16}, "structure": {"cell": {"a": 6.898}, "sites": [["Mn", "4a", 0, 0, 0], ["Te", "8c", 0.3837, 0.3837, 0.3837]], "relaxed_in": "r²SCAN+rVV10", "starting_structure": "a measured one from the Crystallography Open Database"}, "notes_on_the_results": {"notes": ["The crystal was relaxed again in BEEF-vdW, from its ground state's magnetic order, and its volume grew by 4.1%.", "Formation energy: −0.197 eV per atom, with a spread of 0.160, from α-Mn (space group I-43m, taken as ferrimagnetic, unlike the real metal) and trigonal Te (space group P3_121)."], "on_the_method": {"uncertainty_of_the_calculation": {"formation energy": "0.16 eV per atom"}}}, "run_times": {"this_calculation": ["VASP, BEEF-vdW single point, 2 runs (12 atoms, spin-polarised): 2.0 min (3×3×3 k-mesh, light settings) and 6.6 min (128 k-points) on 16 vCPUs (AMD EPYC).", "The learned potential PET-OMat, finite-difference Hessian to precondition DFT's relaxation (12 atoms): 9 s on 4 vCPUs (AMD EPYC).", "VASP, BEEF-vdW relaxation (12 atoms, 54 k-points, spin-polarised, 4 steps): 11 min on 16 vCPUs (AMD EPYC).", "VASP, BEEF-vdW single point with its error ensemble, 2 runs: 13 s (3 atoms, 240 k-points) and 6.7 min (12 atoms, 128 k-points, spin-polarised) on 16 vCPUs (AMD EPYC).", "VASP, BEEF-vdW single point with its error ensemble (29 atoms, 6×6×6 k-mesh, spin-polarised): 30 min on 32 vCPUs (AMD EPYC).", "Together these used 23 vCPU-hours."]}}